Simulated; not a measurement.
{"formula": "Pd6Ga", "space_group": "R-3m", "property": "relaxed structure and formation energy", "method": {"name": "r²SCAN", "program": "dft", "known_error": "On alloys and other crystals with few anions or none in our tests, it missed measured formation enthalpies by 0.05 eV per atom and volumes by 1.5% on average. Its competing phases and elements may have used any of our builds. Put on one zero, their energies agreed within 0.13 meV per atom in nine of ten, but about one magnetic run in fifty ended in another state."}, "notes": ["A learned potential took the relaxation's first steps, and DFT finished it. No distortion of lower symmetry was looked for, except any that an order of spins or orbitals brings, so the crystal may be unstable against one.", "The hull is built from a list of measured and predicted phases of these elements, in the same method. Most of those were relaxed by a learned potential and then loosely by DFT, which in a few left the potential's cell as it was.", "In our tests the cohesive energies of 22 transition metals missed by 0.4 eV per atom on average, and a compound carries its elements' errors in proportion.", "The states at the Fermi level are averaged over about 0.1 eV.", "A label such as Pd1 counts that element's sites, in the structure's order.", "The formation energy is relative to fcc Pd (ferromagnetic in r²SCAN, unlike the real metal; the moments lower that metal by about 10 meV per Pd atom) and α-Ga.", "Our list of phases has no other structure of this formula, so none was compared."], "caution": "Some of these results are doubtful; see the notes after them.", "values": {"formation_energy_eV_per_atom": -0.232, "energy_above_hull_meV_per_atom": 69, "cohesive_energy_eV_per_atom": 4.15, "band_gap_eV": 0.0, "states_at_fermi_level_per_eV_per_atom": 0.89, "unenhanced_sommerfeld_coefficient_mJ_per_K2_per_mol_of_atoms": 2.1, "density_g_per_cm3": 11.3, "volume_Å3_per_atom": 14.87, "magnetic_order": "none", "dimensions_of_bonding": 3, "is_polar": false, "nearest_neighbours_Å": {"Pd–Ga": 2.59, "Pd–Pd": 2.61}, "neighbours": {"Pd1": "1 Ga at 2.59 Å and 13 Pd at 2.65 to 3.13 Å", "Pd2": "11 Pd at 2.66 to 3.08 Å and 3 Ga at 2.67 Å", "Pd3": "11 Pd (8 at 2.61 to 2.71 and 3 at 3.13 Å) and 3 Ga at 3.12 Å", "Ga": "14 Pd (2 at 2.59, 6 at 2.67 and 6 at 3.12 Å)"}, "lowest_mixture_of_other_formulas": [{"formula": "Pd5Ga", "space_group": "Pnma", "share_of_atoms": 0.857, "formation_energy_eV_per_atom": -0.351, "structure_is_by_analogy": true}, {"formula": "Pd", "share_of_atoms": 0.143}], "energy_above_that_mixture_meV_per_atom": 69}, "structure": {"cell": {"a": 4.387, "c": 18.734}, "sites": [["Pd", "6c", 0, 0, 0.1383], ["Pd", "6c", 0, 0, 0.2884], ["Pd", "6c", 0, 0, 0.4303], ["Ga", "3a", 0, 0, 0]], "relaxed_in": "r²SCAN", "before_relaxation": {"source": "a calculated one from the Alexandria database", "space_group": "R-3m", "cell": {"a": 4.431, "c": 18.94}, "sites": [["Pd", "6c", 0, 0, 0.1384], ["Pd", "6c", 0, 0, 0.2882], ["Pd", "6c", 0, 0, 0.4304], ["Ga", "3a", 0, 0, 0]]}}, "notes_on_the_results": {"notes": ["In a separate calculation of its elastic constants at 0 K, a strain lowered the structure's energy, so it came out mechanically unstable. These values are for it undistorted.", "No lower state came from starting with parallel or opposed spins."]}, "run_times": {"relaxation_and_ground_state": ["The learned potential PET-MAD, first guess at the structure, which DFT may not use (7 atoms): 13 s on 4 vCPUs (AMD EPYC).", "r²SCAN single point, 12 runs: from 8 s (7 atoms, 320 k-points, light settings) to 31 s (14 atoms, 169 k-points, spin-polarised, light settings) on 4 vCPUs (Intel Xeon), summing to 3.3 min.", "r²SCAN relaxation (7 atoms, 392 k-points, 6 steps): 22 s on 4 vCPUs (Intel Xeon).", "r²SCAN single point with band energies (7 atoms, 500 k-points, bands at 213 k-points): 29 s on 4 vCPUs (Intel Xeon).", "Together these used 17 vCPU-minutes."]}}